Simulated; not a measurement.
{"subject": "A step of wet etching: the Si–O bond of Si(NH₂)(OH)₂–OSiH₃, attacked in water by HF, with 3 further water molecules", "context": "The cluster is a free molecule that stands for one site of silicon oxynitride, with no lattice to hold it. The etchant is met in dilute HF. Clusters and etchants are crossed systematically, so this needn't be a workable etch, and one step's rate isn't a film's etch rate.", "cluster_smiles": "N[Si:1](O)(O)[O:2][SiH3]", "etchant_smiles": "[FH:3]", "numbered_atoms": "1 is the centre, 2 leaves it, and 3 or an atom like it attacks. Protons on N, O, S and halogens are free to move, so the names are of the starting forms.", "total_charge": 0, "method": {"search": "A learned potential (OrbMol-v2), with a correction for the solvent that we fitted to DFT, searched at random for the complexes, intermediates and saddles, with protons passing directly or by way of the other molecules. It kept only paths on which the named etchant breaks the named bond, though a water may bind the centre too, and which leave the cluster's other bonds whole. So an attack by another of the molecules, on another bond or on a capping group may be faster. Most of that search ran on a quicker network that we taught to copy the potential, which then refined the lowest. All structures are closed shells, so no path by way of radicals, or of the solid's own electrons and holes, was searched.", "structures_and_vibrations": "B3LYP-D4 in PySCF, in a C-PCM continuum of water with SMD's radii (but at least 2 Å for metals), then converged the lowest candidates, followed each saddle downhill to both its ends by relaxations in short steps, and gave the vibrations, by differences of its forces. Its basis is def2-SVP on H to F, and def2-TZVP on heavier atoms without the main groups' f functions, with diffuse functions on N, chalcogens and halogens. Every structure, vibration and energy here is from DFT or beyond. ", "energies": "Final energies are single points by PySCF, in the def2-TZVPD basis with density fitting, in SMD's continuum of water at 25 °C, with SMD18's radii for Br and I and at least 2 Å for each metal. Elements past Kr have def2's scalar-relativistic core potentials, and there is no other relativity, no spin–orbit coupling and no counterpoise correction. The second continuum is C-PCM, with 1.2 times the van der Waals radii (1.32 Å for H, and at least 2.4 Å for metals) and no surface tensions. The values in a vacuum are on the same structures. There most ions with two or more negative charges don't bind their last electrons, which only the basis holds in. CCSD(T) is a composite estimate of its basis limit in a vacuum, with ωB97M-V's solvation energy added: Hartree–Fock in quadruple zeta, MP2's correlation extrapolated from triple and quadruple zeta (both by PySCF), and Psi4's DLPNO-CCSD(T) less its local MP2 in triple zeta, with its normal cut-offs, but for a tight one on pairs and looser ones on triples. The bases are jun-cc-pV(n+d)Z for H, B to F and Al to Cl, cc-pwCVnZ for the d block, and aug-cc-pwCVnZ less its highest diffuse shell for the heavier p block, with core potentials from Cu on. The d block's outer cores and the heavier p block's d shells are correlated, and other cores are frozen. On 14 small reactions of ours, the local approximation was 0.014 eV (0.6% of their mean size) from canonical CCSD(T) on average, and at most 0.04 eV (3%), and bound every complex a little too weakly.", "charges_and_bond_orders": "Charges, Wiberg's bond orders (both in intrinsic atomic orbitals) and frontier levels are ωB97M-V's in SMD. Atoms are numbered by their lines in that point's own structure, and angles are in degrees.", "free_energies": "A free energy adds to each method's energy the zero-point and thermal terms of a rigid rotor and harmonic oscillator, with Grimme's free-rotor entropy for soft modes, at 1 mol/L. Each state is the lowest arrangement that was found for it, with no symmetry number or entropy of conformers, so values are for one bond. Changes of conformer and of hydrogen bonds, the moves of protons away from an intermediate's centre or within the reactants' and products' complexes, and a metal's uptake of water are all taken to be fast.", "barriers_and_rates": "The barrier is the largest rise in free energy along the path, from the separate reactants, their complex, or any intermediate that is reached before that rise's top. B3LYP-D4, with estimated thermal terms, judges which minima off the path are so reached. But where such a minimum seemed deep enough to raise the barrier, and its way in lay within about 30 kJ/mol of that top, ωB97M-V at 25 °C settles it for all methods. Every method's barrier is along the path that is lowest by ωB97M-V, which needn't be its own lowest. Rates are Eyring's, with no tunnelling or recrossing. The continuum is that of pure water at 25 °C at every temperature, which is a rough stand-in for a hot or concentrated bath, and its own entropy is counted in the energy. Bringing molecules together costs a gas's entropy here, so a barrier from the separate reactants probably grows too fast with temperature, by roughly 15 kJ/mol in 100 K, and these rates give no reliable activation energy."}, "known_errors": "These calculations missed their check against measurements, in every method. On 31 measured rates of molecules in water, ωB97M-V's barriers are 13 kJ/mol (17%) off on average, which is over a hundredfold in rate. It orders 49 of 53 clearly different pairs of molecules' rates rightly, but its differences are about as far off as the measured ones are large. Against 19 etch rates of Si, Ge and their compounds, each taken as one site's barrier, it's 27 kJ/mol (30%) off, and orders only 16 of 21 clear pairs rightly, so it doesn't predict selectivities. Its 22 activation energies are 30 kJ/mol (51%) too low on average. No molecule tested an oxidation, fluoride's attack on Si, or any bond of Si or Ge but Si–O, and nothing tested HfO₂, ZrO₂, a low-k film or any III–V compound but AlN. For Si–O bonds, ωB97M-V's barriers are 13 kJ/mol (19%) too high on average for four methylsiloxanes with H₃O⁺ and OH⁻, but 30 (30%) too low against six etch rates of silica. In our own tests, three new searches in place of the one, with an earlier and less thorough way of following them up, moved 102 barriers by 4 kJ/mol (6%) on average, 13 of them by over 10, and by at most 26. Converging and vibrating the structures again in a triple-zeta basis on every atom moved 21 smaller cases' barriers by 1.2 kJ/mol (1.4%) on average, and by at most 4. The forces leave out the grid's response. Adding it, on a finer grid, moved 34 structures' free energies by 0.3 kJ/mol on average (0.4% of a typical barrier), and by at most 3.", "separate_reactants": {"about": "The zero of every level is the cluster alone at 1 mol/L, and the etchant together with its waters at 1 mol/L, each in the continuum.", "cluster": {"centre": "Si2", "centre's_charge": 1.91, "centre's_neighbours": [{"atoms": "Si2–O5", "group": "O(Si), which leaves", "length_ang": 1.635, "bond_order": 0.7, "charge": -1.03, "hydrogen_bonds_accepted": 0}, {"atoms": "Si2–N1", "group": "NH₂", "length_ang": 1.692, "bond_order": 0.83, "charge": -1.07, "hydrogen_bonds_accepted": 0, "angle_from_the_leaving_atom": 117}, {"atoms": "Si2–O3", "group": "OH", "length_ang": 1.646, "bond_order": 0.73, "charge": -0.92, "hydrogen_bonds_accepted": 0, "angle_from_the_leaving_atom": 103}, {"atoms": "Si2–O4", "group": "OH", "length_ang": 1.642, "bond_order": 0.74, "charge": -0.92, "hydrogen_bonds_accepted": 0, "angle_from_the_leaving_atom": 107}], "highest_filled_eV": -10.074, "lowest_empty_eV": 0.682}, "etchant_with_its_waters": {"molecules": "HF + 3 H₂O", "highest_filled_eV": -11.694}}, "mechanism": "associative: the centre takes a new group, and the bond breaks afterwards", "lowest_path_found": [{"point": "the reactants' complex", "molecules": "Si₂H₈NO₃⁺ + F⁻ + 3 H₂O", "free_energy_at_25_C_kJ_per_mol": {"ωB97M-V": 5.8, "PBE0-D3(BJ)": -2.6, "r²SCAN-D4": -6.9, "LC-ωPBE-D3(BJ)": 3.2, "CCSD(T)": 10.6, "ωB97M-V in C-PCM": 6.7}, "energy_without_thermal_terms_by_ωB97M-V_kJ_per_mol": -63.1, "centre": "Si2", "centre's_charge": 1.94, "centre's_neighbours": [{"atoms": "Si2–O5", "group": "O(Si), which leaves", "length_ang": 1.605, "bond_order": 0.77, "charge": -1.01, "hydrogen_bonds_accepted": 0}, {"atoms": "Si2–N1", "group": "NH₃", "length_ang": 1.832, "bond_order": 0.53, "charge": -0.81, "hydrogen_bonds_accepted": 0, "angle_from_the_leaving_atom": 106}, {"atoms": "Si2–O3", "group": "OH", "length_ang": 1.6, "bond_order": 0.85, "charge": -0.95, "hydrogen_bonds_accepted": 0, "angle_from_the_leaving_atom": 111}, {"atoms": "Si2–O4", "group": "OH", "length_ang": 1.611, "bond_order": 0.81, "charge": -0.93, "hydrogen_bonds_accepted": 0, "angle_from_the_leaving_atom": 110}]}, {"point": "saddle 1", "what": "Between the two ends of its descents, Si2–F7 forms.", "unstable_mode_per_cm": "88i", "that_mode_mostly_changes": ["Si2–F7"], "free_energy_at_25_C_kJ_per_mol": {"ωB97M-V": 10.8, "PBE0-D3(BJ)": 14.9, "r²SCAN-D4": 3.4, "LC-ωPBE-D3(BJ)": 12.6, "CCSD(T)": 16.6, "ωB97M-V in C-PCM": 17.3}, "energy_without_thermal_terms_by_ωB97M-V_kJ_per_mol": -56.3, "centre": "Si2", "centre's_charge": 1.91, "centre's_neighbours": [{"atoms": "Si2–O5", "group": "O(Si), which leaves", "length_ang": 1.617, "bond_order": 0.74, "charge": -1.02, "hydrogen_bonds_accepted": 0}, {"atoms": "Si2–N1", "group": "NH₃", "length_ang": 1.857, "bond_order": 0.52, "charge": -0.78, "hydrogen_bonds_accepted": 0, "angle_from_the_leaving_atom": 98}, {"atoms": "Si2–O3", "group": "OH", "length_ang": 1.616, "bond_order": 0.81, "charge": -0.92, "hydrogen_bonds_accepted": 0, "angle_from_the_leaving_atom": 118}, {"atoms": "Si2–O4", "group": "OH", "length_ang": 1.616, "bond_order": 0.81, "charge": -0.92, "hydrogen_bonds_accepted": 0, "angle_from_the_leaving_atom": 118}, {"atoms": "Si2–F7", "group": "F", "length_ang": 2.49, "bond_order": 0.13, "charge": -0.64, "hydrogen_bonds_accepted": 3, "angle_from_the_leaving_atom": 79}]}, {"point": "intermediate 1", "what": "an adduct", "molecules": "Si₂H₈NO₃F + 3 H₂O", "free_energy_at_25_C_kJ_per_mol": {"ωB97M-V": -44.2, "PBE0-D3(BJ)": -39.9, "r²SCAN-D4": -45.3, "LC-ωPBE-D3(BJ)": -41.9, "CCSD(T)": -45.9, "ωB97M-V in C-PCM": -40.8}, "energy_without_thermal_terms_by_ωB97M-V_kJ_per_mol": -115.5, "centre": "Si2", "centre's_charge": 1.91, "centre's_neighbours": [{"atoms": "Si2–O5", "group": "O(Si), which leaves", "length_ang": 1.658, "bond_order": 0.68, "charge": -1.03, "hydrogen_bonds_accepted": 0}, {"atoms": "Si2–N1", "group": "NH₃", "length_ang": 1.938, "bond_order": 0.44, "charge": -0.77, "hydrogen_bonds_accepted": 0, "angle_from_the_leaving_atom": 88}, {"atoms": "Si2–O3", "group": "OH", "length_ang": 1.672, "bond_order": 0.7, "charge": -0.89, "hydrogen_bonds_accepted": 1, "angle_from_the_leaving_atom": 119}, {"atoms": "Si2–O4", "group": "OH", "length_ang": 1.675, "bond_order": 0.69, "charge": -0.88, "hydrogen_bonds_accepted": 1, "angle_from_the_leaving_atom": 119}, {"atoms": "Si2–F7", "group": "F", "length_ang": 1.714, "bond_order": 0.51, "charge": -0.63, "hydrogen_bonds_accepted": 0, "angle_from_the_leaving_atom": 93}], "imaginary_modes_counted_as_real_per_cm": ["0i"]}, {"point": "saddle 2", "what": "Between the two ends of its descents, Si2–O8 forms.", "unstable_mode_per_cm": "55i", "that_mode_mostly_changes": ["Si2–O8"], "free_energy_at_25_C_kJ_per_mol": {"ωB97M-V": 1.3, "PBE0-D3(BJ)": 10.3, "r²SCAN-D4": 0.8, "LC-ωPBE-D3(BJ)": 6.7, "CCSD(T)": 3.3, "ωB97M-V in C-PCM": 3.2}, "energy_without_thermal_terms_by_ωB97M-V_kJ_per_mol": -70.7, "centre": "Si2", "centre's_charge": 1.9, "centre's_neighbours": [{"atoms": "Si2–O5", "group": "O(Si), which leaves", "length_ang": 1.713, "bond_order": 0.62, "charge": -1.0, "hydrogen_bonds_accepted": 1}, {"atoms": "Si2–N1", "group": "NH₃", "length_ang": 1.922, "bond_order": 0.47, "charge": -0.77, "hydrogen_bonds_accepted": 0, "angle_from_the_leaving_atom": 149}, {"atoms": "Si2–O3", "group": "OH", "length_ang": 1.693, "bond_order": 0.68, "charge": -0.94, "hydrogen_bonds_accepted": 0, "angle_from_the_leaving_atom": 93}, {"atoms": "Si2–O4", "group": "OH", "length_ang": 1.665, "bond_order": 0.7, "charge": -0.93, "hydrogen_bonds_accepted": 0, "angle_from_the_leaving_atom": 109}, {"atoms": "Si2–F7", "group": "F", "length_ang": 1.698, "bond_order": 0.51, "charge": -0.62, "hydrogen_bonds_accepted": 0, "angle_from_the_leaving_atom": 88}, {"atoms": "Si2–O8", "group": "OH₂", "length_ang": 3.065, "bond_order": 0.04, "charge": -0.81, "hydrogen_bonds_accepted": 1, "angle_from_the_leaving_atom": 81}]}, {"point": "intermediate 2", "what": "an adduct", "molecules": "Si₂H₁₀NO₄F + 2 H₂O", "free_energy_at_25_C_kJ_per_mol": {"ωB97M-V": -4.5, "PBE0-D3(BJ)": 4.8, "r²SCAN-D4": -6.8, "LC-ωPBE-D3(BJ)": -2.2, "CCSD(T)": 2.2, "ωB97M-V in C-PCM": -1.9}, "energy_without_thermal_terms_by_ωB97M-V_kJ_per_mol": -83.2, "centre": "Si2", "centre's_charge": 1.85, "centre's_neighbours": [{"atoms": "Si2–O5", "group": "O(Si), which leaves", "length_ang": 1.716, "bond_order": 0.57, "charge": -1.04, "hydrogen_bonds_accepted": 0}, {"atoms": "Si2–N1", "group": "NH₃", "length_ang": 1.952, "bond_order": 0.44, "charge": -0.75, "hydrogen_bonds_accepted": 0, "angle_from_the_leaving_atom": 89}, {"atoms": "Si2–O3", "group": "OH₂", "length_ang": 1.997, "bond_order": 0.34, "charge": -0.7, "hydrogen_bonds_accepted": 0, "angle_from_the_leaving_atom": 83}, {"atoms": "Si2–O4", "group": "OH", "length_ang": 1.737, "bond_order": 0.6, "charge": -0.88, "hydrogen_bonds_accepted": 1, "angle_from_the_leaving_atom": 93}, {"atoms": "Si2–F7", "group": "F", "length_ang": 1.716, "bond_order": 0.5, "charge": -0.65, "hydrogen_bonds_accepted": 0, "angle_from_the_leaving_atom": 165}, {"atoms": "Si2–O8", "group": "OH", "length_ang": 1.724, "bond_order": 0.62, "charge": -0.94, "hydrogen_bonds_accepted": 0, "angle_from_the_leaving_atom": 99}]}, {"point": "saddle 3", "what": "Between the two ends of its descents, H21 moves from O8 to O9, H22 moves from O10 to O5 and H24 moves from O9 to O10.", "unstable_mode_per_cm": "623i", "that_mode_mostly_changes": ["O9–H24", "O10–H24"], "free_energy_at_25_C_kJ_per_mol": {"ωB97M-V": 31.3, "PBE0-D3(BJ)": 33.9, "r²SCAN-D4": 16.8, "LC-ωPBE-D3(BJ)": 30.2, "CCSD(T)": 43.6, "ωB97M-V in C-PCM": 38.8}, "energy_without_thermal_terms_by_ωB97M-V_kJ_per_mol": -40.5, "centre": "Si2", "centre's_charge": 1.84, "centre's_neighbours": [{"atoms": "Si2–O5", "group": "O(Si), which leaves", "length_ang": 1.807, "bond_order": 0.5, "charge": -0.98, "hydrogen_bonds_accepted": 1}, {"atoms": "Si2–N1", "group": "NH₃", "length_ang": 2.008, "bond_order": 0.4, "charge": -0.76, "hydrogen_bonds_accepted": 0, "angle_from_the_leaving_atom": 178}, {"atoms": "Si2–O3", "group": "OH", "length_ang": 1.755, "bond_order": 0.58, "charge": -0.94, "hydrogen_bonds_accepted": 0, "angle_from_the_leaving_atom": 91}, {"atoms": "Si2–O4", "group": "OH", "length_ang": 1.737, "bond_order": 0.6, "charge": -0.96, "hydrogen_bonds_accepted": 0, "angle_from_the_leaving_atom": 92}, {"atoms": "Si2–F7", "group": "F", "length_ang": 1.733, "bond_order": 0.48, "charge": -0.66, "hydrogen_bonds_accepted": 0, "angle_from_the_leaving_atom": 91}, {"atoms": "Si2–O8", "group": "OH", "length_ang": 1.771, "bond_order": 0.53, "charge": -0.87, "hydrogen_bonds_accepted": 1, "angle_from_the_leaving_atom": 94}], "other_changing_bonds": [{"atoms": "O5–H22", "length_ang": 1.5, "bond_order": 0.19}, {"atoms": "O8–H21", "length_ang": 1.494, "bond_order": 0.21}, {"atoms": "O9–H21", "length_ang": 1.042, "bond_order": 0.63}, {"atoms": "O9–H24", "length_ang": 1.241, "bond_order": 0.39}, {"atoms": "O10–H22", "length_ang": 1.04, "bond_order": 0.64}, {"atoms": "O10–H24", "length_ang": 1.18, "bond_order": 0.45}]}, {"point": "intermediate 3", "what": "an adduct", "molecules": "Si₂H₁₀NO₄F + 2 H₂O", "free_energy_at_25_C_kJ_per_mol": {"ωB97M-V": 16.0, "PBE0-D3(BJ)": 25.7, "r²SCAN-D4": 14.0, "LC-ωPBE-D3(BJ)": 18.9, "CCSD(T)": 23.3, "ωB97M-V in C-PCM": 18.8}, "energy_without_thermal_terms_by_ωB97M-V_kJ_per_mol": -63.0, "centre": "Si2", "centre's_charge": 1.86, "centre's_neighbours": [{"atoms": "Si2–O5", "group": "OH(Si), which leaves", "length_ang": 1.954, "bond_order": 0.36, "charge": -0.83, "hydrogen_bonds_accepted": 0}, {"atoms": "Si2–N1", "group": "NH₃", "length_ang": 1.953, "bond_order": 0.43, "charge": -0.76, "hydrogen_bonds_accepted": 0, "angle_from_the_leaving_atom": 176}, {"atoms": "Si2–O3", "group": "OH", "length_ang": 1.718, "bond_order": 0.62, "charge": -0.95, "hydrogen_bonds_accepted": 0, "angle_from_the_leaving_atom": 89}, {"atoms": "Si2–O4", "group": "OH", "length_ang": 1.739, "bond_order": 0.59, "charge": -0.93, "hydrogen_bonds_accepted": 0, "angle_from_the_leaving_atom": 86}, {"atoms": "Si2–F7", "group": "F", "length_ang": 1.723, "bond_order": 0.49, "charge": -0.65, "hydrogen_bonds_accepted": 0, "angle_from_the_leaving_atom": 88}, {"atoms": "Si2–O8", "group": "OH", "length_ang": 1.737, "bond_order": 0.57, "charge": -0.9, "hydrogen_bonds_accepted": 1, "angle_from_the_leaving_atom": 92}], "imaginary_modes_counted_as_real_per_cm": ["17i"]}, {"point": "saddle 4", "what": "Between the two ends of its descents, Si2–O5 breaks.", "unstable_mode_per_cm": "78i", "that_mode_mostly_changes": ["Si2–O5"], "free_energy_at_25_C_kJ_per_mol": {"ωB97M-V": 19.1, "PBE0-D3(BJ)": 29.3, "r²SCAN-D4": 18.1, "LC-ωPBE-D3(BJ)": 24.0, "CCSD(T)": 26.3, "ωB97M-V in C-PCM": 22.7}, "energy_without_thermal_terms_by_ωB97M-V_kJ_per_mol": -56.3, "centre": "Si2", "centre's_charge": 1.87, "centre's_neighbours": [{"atoms": "Si2–O5", "group": "OH(Si), which leaves", "length_ang": 2.259, "bond_order": 0.21, "charge": -0.87, "hydrogen_bonds_accepted": 0}, {"atoms": "Si2–N1", "group": "NH₃", "length_ang": 1.949, "bond_order": 0.44, "charge": -0.76, "hydrogen_bonds_accepted": 0, "angle_from_the_leaving_atom": 80}, {"atoms": "Si2–O3", "group": "OH", "length_ang": 1.7, "bond_order": 0.65, "charge": -0.95, "hydrogen_bonds_accepted": 0, "angle_from_the_leaving_atom": 172}, {"atoms": "Si2–O4", "group": "OH", "length_ang": 1.712, "bond_order": 0.62, "charge": -0.93, "hydrogen_bonds_accepted": 0, "angle_from_the_leaving_atom": 82}, {"atoms": "Si2–F7", "group": "F", "length_ang": 1.687, "bond_order": 0.52, "charge": -0.64, "hydrogen_bonds_accepted": 0, "angle_from_the_leaving_atom": 81}, {"atoms": "Si2–O8", "group": "OH", "length_ang": 1.729, "bond_order": 0.62, "charge": -0.88, "hydrogen_bonds_accepted": 1, "angle_from_the_leaving_atom": 86}]}, {"point": "the products' complex", "molecules": "SiH₆NO₃F + SiH₄O + 2 H₂O", "free_energy_at_25_C_kJ_per_mol": {"ωB97M-V": -29.9, "PBE0-D3(BJ)": -27.5, "r²SCAN-D4": -32.7, "LC-ωPBE-D3(BJ)": -29.1, "CCSD(T)": -29.0, "ωB97M-V in C-PCM": -27.6}, "energy_without_thermal_terms_by_ωB97M-V_kJ_per_mol": -103.2, "centre": "Si2", "centre's_charge": 1.91, "centre's_neighbours": [{"atoms": "Si2–O5", "group": "OH(Si), which leaves", "length_ang": 3.944, "bond_order": 0, "charge": -0.92, "hydrogen_bonds_accepted": 1}, {"atoms": "Si2–N1", "group": "NH₃", "length_ang": 1.933, "bond_order": 0.44, "charge": -0.77, "hydrogen_bonds_accepted": 0}, {"atoms": "Si2–O3", "group": "OH", "length_ang": 1.668, "bond_order": 0.71, "charge": -0.92, "hydrogen_bonds_accepted": 0}, {"atoms": "Si2–O4", "group": "OH", "length_ang": 1.68, "bond_order": 0.67, "charge": -0.89, "hydrogen_bonds_accepted": 1}, {"atoms": "Si2–F7", "group": "F", "length_ang": 1.714, "bond_order": 0.51, "charge": -0.65, "hydrogen_bonds_accepted": 0}, {"atoms": "Si2–O8", "group": "OH", "length_ang": 1.669, "bond_order": 0.71, "charge": -0.93, "hydrogen_bonds_accepted": 0}]}], "another_path": {"mechanism": "associative: the centre takes a new group, and the bond breaks afterwards", "points": ["the reactants' complex", "saddle 1", "intermediate 1", {"point": "saddle 5", "what": "Between the two ends of its descents, H19 moves from N1 to O8 and H22 moves from O8 to O9.", "unstable_mode_per_cm": "762i", "that_mode_mostly_changes": ["O9–H22", "O8–H22"], "free_energy_at_25_C_kJ_per_mol": {"ωB97M-V": 41.6, "PBE0-D3(BJ)": 34.5, "r²SCAN-D4": 24.0, "LC-ωPBE-D3(BJ)": 39.6, "CCSD(T)": 49.7, "ωB97M-V in C-PCM": 45.3}, "energy_without_thermal_terms_by_ωB97M-V_kJ_per_mol": -27.2, "note": "By ωB97M-V, with the thermal terms, it lies under a neighbouring minimum, and so is no barrier from that side.", "centre": "Si2", "centre's_charge": 1.88, "centre's_neighbours": [{"atoms": "Si2–O5", "group": "O(Si), which leaves", "length_ang": 1.767, "bond_order": 0.51, "charge": -1.01, "hydrogen_bonds_accepted": 1}, {"atoms": "Si2–N1", "group": "NH₂", "length_ang": 1.772, "bond_order": 0.68, "charge": -0.98, "hydrogen_bonds_accepted": 1, "angle_from_the_leaving_atom": 91}, {"atoms": "Si2–O3", "group": "OH", "length_ang": 1.679, "bond_order": 0.7, "charge": -0.91, "hydrogen_bonds_accepted": 0, "angle_from_the_leaving_atom": 90}, {"atoms": "Si2–O4", "group": "OH", "length_ang": 1.694, "bond_order": 0.67, "charge": -0.88, "hydrogen_bonds_accepted": 1, "angle_from_the_leaving_atom": 90}, {"atoms": "Si2–F7", "group": "F", "length_ang": 1.75, "bond_order": 0.47, "charge": -0.67, "hydrogen_bonds_accepted": 0, "angle_from_the_leaving_atom": 179}], "other_changing_bonds": [{"atoms": "N1–H19", "length_ang": 1.56, "bond_order": 0.23}, {"atoms": "O8–H19", "length_ang": 1.063, "bond_order": 0.61}, {"atoms": "O8–H22", "length_ang": 1.199, "bond_order": 0.43}, {"atoms": "O9–H22", "length_ang": 1.226, "bond_order": 0.41}]}, {"point": "intermediate 4", "what": "an adduct", "molecules": "Si₂H₇NO₃F⁻ + H₃O⁺ + 2 H₂O", "free_energy_at_25_C_kJ_per_mol": {"ωB97M-V": 44.0, "PBE0-D3(BJ)": 40.3, "r²SCAN-D4": 32.1, "LC-ωPBE-D3(BJ)": 44.4, "CCSD(T)": 50.2, "ωB97M-V in C-PCM": 48.3}, "energy_without_thermal_terms_by_ωB97M-V_kJ_per_mol": -34.1, "centre": "Si2", "centre's_charge": 1.87, "centre's_neighbours": [{"atoms": "Si2–O5", "group": "O(Si), which leaves", "length_ang": 1.789, "bond_order": 0.49, "charge": -1.0, "hydrogen_bonds_accepted": 1}, {"atoms": "Si2–N1", "group": "NH₂", "length_ang": 1.752, "bond_order": 0.72, "charge": -1.01, "hydrogen_bonds_accepted": 1, "angle_from_the_leaving_atom": 91}, {"atoms": "Si2–O3", "group": "OH", "length_ang": 1.681, "bond_order": 0.69, "charge": -0.91, "hydrogen_bonds_accepted": 0, "angle_from_the_leaving_atom": 90}, {"atoms": "Si2–O4", "group": "OH", "length_ang": 1.697, "bond_order": 0.66, "charge": -0.88, "hydrogen_bonds_accepted": 1, "angle_from_the_leaving_atom": 89}, {"atoms": "Si2–F7", "group": "F", "length_ang": 1.744, "bond_order": 0.47, "charge": -0.67, "hydrogen_bonds_accepted": 0, "angle_from_the_leaving_atom": 179}]}, {"point": "saddle 6", "what": "Between the two ends of its descents, H18 moves from O9 to O5.", "unstable_mode_per_cm": "443i", "that_mode_mostly_changes": ["O9–H18", "O5–H18"], "free_energy_at_25_C_kJ_per_mol": {"ωB97M-V": 37.6, "PBE0-D3(BJ)": 35.6, "r²SCAN-D4": 27.9, "LC-ωPBE-D3(BJ)": 38.2, "CCSD(T)": 43.2, "ωB97M-V in C-PCM": 37.8}, "energy_without_thermal_terms_by_ωB97M-V_kJ_per_mol": -31.3, "note": "By ωB97M-V, with the thermal terms, it lies under a neighbouring minimum, and so is no barrier from that side.", "centre": "Si2", "centre's_charge": 1.88, "centre's_neighbours": [{"atoms": "Si2–O5", "group": "OH(Si), which leaves", "length_ang": 1.866, "bond_order": 0.41, "charge": -0.9, "hydrogen_bonds_accepted": 0}, {"atoms": "Si2–N1", "group": "NH₂", "length_ang": 1.74, "bond_order": 0.74, "charge": -1.02, "hydrogen_bonds_accepted": 1, "angle_from_the_leaving_atom": 89}, {"atoms": "Si2–O3", "group": "OH", "length_ang": 1.671, "bond_order": 0.7, "charge": -0.9, "hydrogen_bonds_accepted": 0, "angle_from_the_leaving_atom": 86}, {"atoms": "Si2–O4", "group": "OH", "length_ang": 1.684, "bond_order": 0.68, "charge": -0.88, "hydrogen_bonds_accepted": 1, "angle_from_the_leaving_atom": 87}, {"atoms": "Si2–F7", "group": "F", "length_ang": 1.714, "bond_order": 0.5, "charge": -0.65, "hydrogen_bonds_accepted": 0, "angle_from_the_leaving_atom": 179}], "other_changing_bonds": [{"atoms": "O5–H18", "length_ang": 1.163, "bond_order": 0.46}, {"atoms": "O9–H18", "length_ang": 1.263, "bond_order": 0.37}]}, {"point": "intermediate 5", "what": "an adduct", "molecules": "Si₂H₈NO₃F + 3 H₂O", "free_energy_at_25_C_kJ_per_mol": {"ωB97M-V": 37.4, "PBE0-D3(BJ)": 38.6, "r²SCAN-D4": 32.6, "LC-ωPBE-D3(BJ)": 40.1, "CCSD(T)": 41.3, "ωB97M-V in C-PCM": 37.1}, "energy_without_thermal_terms_by_ωB97M-V_kJ_per_mol": -34.9, "centre": "Si2", "centre's_charge": 1.89, "centre's_neighbours": [{"atoms": "Si2–O5", "group": "OH(Si), which leaves", "length_ang": 1.912, "bond_order": 0.37, "charge": -0.86, "hydrogen_bonds_accepted": 0}, {"atoms": "Si2–N1", "group": "NH₂", "length_ang": 1.734, "bond_order": 0.75, "charge": -1.02, "hydrogen_bonds_accepted": 1, "angle_from_the_leaving_atom": 88}, {"atoms": "Si2–O3", "group": "OH", "length_ang": 1.667, "bond_order": 0.7, "charge": -0.9, "hydrogen_bonds_accepted": 0, "angle_from_the_leaving_atom": 84}, {"atoms": "Si2–O4", "group": "OH", "length_ang": 1.678, "bond_order": 0.68, "charge": -0.88, "hydrogen_bonds_accepted": 1, "angle_from_the_leaving_atom": 86}, {"atoms": "Si2–F7", "group": "F", "length_ang": 1.7, "bond_order": 0.52, "charge": -0.64, "hydrogen_bonds_accepted": 0, "angle_from_the_leaving_atom": 178}]}, {"point": "saddle 7", "what": "Between the two ends of its descents, Si2–O5 breaks.", "unstable_mode_per_cm": "136i", "that_mode_mostly_changes": ["Si2–O5"], "free_energy_at_25_C_kJ_per_mol": {"ωB97M-V": 36.6, "PBE0-D3(BJ)": 40.1, "r²SCAN-D4": 35.4, "LC-ωPBE-D3(BJ)": 42.6, "CCSD(T)": 40.8, "ωB97M-V in C-PCM": 36.7}, "energy_without_thermal_terms_by_ωB97M-V_kJ_per_mol": -31.4, "note": "By ωB97M-V, with the thermal terms, it lies under a neighbouring minimum, and so is no barrier from that side.", "centre": "Si2", "centre's_charge": 1.92, "centre's_neighbours": [{"atoms": "Si2–O5", "group": "OH(Si), which leaves", "length_ang": 2.287, "bond_order": 0.19, "charge": -0.88, "hydrogen_bonds_accepted": 0}, {"atoms": "Si2–N1", "group": "NH₂", "length_ang": 1.717, "bond_order": 0.78, "charge": -1.03, "hydrogen_bonds_accepted": 1, "angle_from_the_leaving_atom": 82}, {"atoms": "Si2–O3", "group": "OH", "length_ang": 1.655, "bond_order": 0.71, "charge": -0.88, "hydrogen_bonds_accepted": 1, "angle_from_the_leaving_atom": 82}, {"atoms": "Si2–O4", "group": "OH", "length_ang": 1.648, "bond_order": 0.73, "charge": -0.9, "hydrogen_bonds_accepted": 0, "angle_from_the_leaving_atom": 79}, {"atoms": "Si2–F7", "group": "F", "length_ang": 1.647, "bond_order": 0.57, "charge": -0.62, "hydrogen_bonds_accepted": 0, "angle_from_the_leaving_atom": 178}]}, "the products' complex"]}, "net_reaction": {"about": "That bond's reaction with the neutral reagent, between separate molecules in the continuum with no explicit water, each at 1 mol/L but for water, which is pure. Against eight measured equilibria, ωB97M-V's net reactions are 28 kJ/mol (109%) too favourable for the four in which HF replaces a borate's OH, and 6 (47%) off on average for the rest. Against the NBS tables (Wagman et al., J. Phys. Chem. Ref. Data 11, Suppl. 2, 1982), ωB97M-V in SMD hydrates a lone HF 14 kJ/mol (43%) too weakly, and a water 4 kJ/mol (16%) too strongly, which by itself makes the side with HF too high.", "smiles": "F + N[Si](O)(O)O[SiH3] >> N[Si](O)(O)F + O[SiH3]", "free_energy_at_25_C_kJ_per_mol": {"ωB97M-V": -33.1, "PBE0-D3(BJ)": -31.2, "r²SCAN-D4": -35.5, "LC-ωPBE-D3(BJ)": -30.6, "CCSD(T)": -31.0, "ωB97M-V in C-PCM": -29.8}, "energy_without_thermal_terms_by_ωB97M-V_kJ_per_mol": -26.9}, "other_saddles_or_held_points": {"about": "These are the structures' own B3LYP-D4 energies, with no thermal terms, above the reactants' complex. None is on the paths above.", "list": [{"between": ["the products' complex", "intermediate 2"], "is_a_saddle": true, "energy_kJ_per_mol": 58.1, "changing_bonds_ang": ["Si–O 1.87", "O–H 1.71", "O–H 1.26", "O–H 1.16"]}]}, "starts_in_the_search": 9722, "series": ["Si–OSiH₃, with OH or NH₂ on the centre, in which what changes is the number of NH₂ groups on the centre", "Si(NH₂)(OH)₂–OSiH₃ with each etchant"], "structures_ang": {"the separate cluster": ["N 1.015 1.491 1.122", "Si -0.299 0.729 0.376", "O -1.072 -0.232 1.466", "O -1.220 1.950 -0.220", "O 0.027 -0.289 -0.861", "Si 0.320 -1.846 -1.307", "H 1.499 2.260 0.663", "H 1.644 0.965 1.724", "H -1.303 0.148 2.327", "H -1.840 1.751 -0.938", "H -0.870 -2.689 -1.037", "H 0.619 -1.855 -2.758", "H 1.481 -2.383 -0.555"], "the reactants' complex": ["N -0.824 1.337 -1.168", "Si 0.016 -0.287 -1.060", "O -1.069 -1.297 -0.458", "O 1.358 -0.014 -0.210", "O 0.391 -0.690 -2.567", "Si 1.447 -0.859 -3.827", "F -2.159 -0.839 1.707", "O -0.248 -1.289 3.412", "O -1.455 1.706 1.537", "O 1.133 0.741 2.309", "H -1.122 1.631 -0.198", "H -0.220 2.081 -1.543", "H -1.532 -1.130 0.449", "H 1.319 0.261 0.754", "H 1.220 -2.186 -4.443", "H 2.837 -0.757 -3.327", "H 1.180 0.212 -4.813", "H -1.671 1.318 -1.752", "H -1.013 -1.190 2.778", "H 0.128 -2.163 3.226", "H -1.819 0.793 1.677", "H -0.555 1.648 1.915", "H 1.928 0.999 2.801", "H 0.730 -0.026 2.802"], "saddle 1": ["N -2.121 -2.313 1.087", "Si -1.094 -0.904 0.450", "O -1.804 -0.787 -0.997", "O -1.471 0.145 1.620", "O 0.352 -1.623 0.520", "Si 1.967 -1.394 0.232", "F 0.366 0.931 -0.385", "O 2.653 2.096 -1.151", "O -0.184 2.507 1.580", "O -0.860 1.115 -2.645", "H -1.827 -2.613 2.025", "H -3.117 -2.069 1.158", "H -1.511 -0.126 -1.678", "H -1.031 1.033 1.697", "H 2.514 -0.318 1.086", "H 2.222 -1.121 -1.199", "H 2.618 -2.675 0.598", "H -2.067 -3.143 0.483", "H 2.408 3.008 -1.364", "H 1.811 1.670 -0.867", "H 0.551 2.556 2.210", "H 0.187 2.054 0.777", "H -0.313 0.773 -3.369", "H -0.248 1.197 -1.867"], "intermediate 1": ["N -0.316 -1.044 0.426", "Si 0.363 0.757 0.651", "O 1.834 0.179 0.107", "O -0.835 1.250 -0.409", "O 0.003 0.638 2.266", "Si 0.152 1.629 3.575", "F 0.968 2.353 0.806", "O -2.199 -0.037 -2.427", "O 2.232 -1.729 -1.934", "O -0.490 -2.159 -2.477", "H -0.283 -1.397 -0.542", "H 0.210 -1.709 1.000", "H 2.533 0.849 0.058", "H -0.852 2.205 -0.574", "H -0.639 2.872 3.398", "H 1.572 1.981 3.821", "H -0.372 0.883 4.744", "H -1.292 -1.111 0.730", "H 1.301 -1.927 -2.169", "H -1.161 -1.434 -2.548", "H 2.150 -1.068 -1.214", "H -1.735 0.464 -1.715", "H -2.148 0.532 -3.210", "H -0.995 -2.978 -2.363"], "saddle 2": ["N 1.454 -1.707 -1.531", "Si -0.014 -1.379 -0.333", "O 1.200 -1.079 0.809", "O -0.541 -2.922 0.003", "O -1.093 -0.260 0.386", "Si -2.507 0.377 -0.187", "F -0.884 -1.216 -1.782", "O 1.119 1.196 -1.550", "O 1.510 2.585 0.811", "O 0.029 1.012 2.508", "H -0.517 1.229 3.278", "H 2.254 -2.144 -1.066", "H 0.939 -0.576 1.596", "H -0.172 -3.306 0.811", "H -3.480 -0.677 -0.562", "H -2.279 1.277 -1.343", "H -3.075 1.177 0.927", "H 1.177 3.494 0.782", "H 0.305 1.535 -1.952", "H 1.196 -2.283 -2.338", "H 1.228 1.718 -0.720", "H -0.575 0.610 1.841", "H 1.764 -0.793 -1.885", "H 0.961 2.131 1.493"], "intermediate 2": ["N 0.066 2.273 -1.264", "Si -0.171 0.341 -1.114", "O -1.688 0.825 0.091", "O -0.525 -1.350 -0.938", "O 0.738 0.383 0.341", "Si 2.255 -0.056 0.728", "F -1.388 0.512 -2.312", "O 1.137 0.183 -2.226", "O -0.637 -2.607 1.405", "O -1.680 -0.344 2.455", "H -1.061 0.088 3.063", "H -0.203 2.622 -2.188", "H -2.556 0.632 -0.297", "H -1.167 -1.678 -1.583", "H 2.605 -1.412 0.226", "H 3.265 0.901 0.199", "H 2.371 -0.068 2.209", "H 0.262 -2.859 1.664", "H 1.284 -0.734 -2.492", "H -0.489 2.786 -0.575", "H -0.546 -2.174 0.510", "H -1.249 -1.205 2.209", "H 1.044 2.537 -1.116", "H -1.669 0.403 1.006"], "saddle 3": ["N 1.102 -2.342 1.172", "Si 0.679 -0.522 0.437", "O 1.780 -0.849 -0.890", "O -0.440 -0.313 1.749", "O 0.357 1.144 -0.183", "Si 1.145 1.869 -1.430", "F 1.993 0.054 1.409", "O -0.634 -1.268 -0.489", "O -2.913 -0.170 -0.392", "O -1.998 1.974 0.228", "H -2.163 2.155 1.168", "H 1.801 -2.296 1.918", "H 2.703 -0.706 -0.645", "H -0.053 0.207 2.464", "H 0.634 3.268 -1.482", "H 0.861 1.252 -2.751", "H 2.615 1.939 -1.232", "H -3.306 -0.144 -1.279", "H -0.361 -1.490 -1.389", "H 1.470 -2.973 0.456", "H -2.005 -0.674 -0.475", "H -0.999 1.698 0.137", "H 0.269 -2.783 1.569", "H -2.539 0.968 -0.068"], "intermediate 3": ["N -1.331 -1.334 -2.214", "Si -0.433 -0.774 -0.572", "O 1.069 -0.566 -1.380", "O -1.890 -0.921 0.365", "O 0.437 -0.325 1.118", "Si -0.394 -0.213 2.582", "F -0.065 -2.428 -0.256", "O -0.792 0.895 -0.893", "O 1.098 2.770 -0.650", "O 2.563 1.126 0.896", "H 2.785 1.563 1.733", "H -1.196 -2.330 -2.411", "H 1.617 -1.360 -1.347", "H -2.104 -1.835 0.594", "H -0.942 -1.529 2.960", "H -1.431 0.838 2.558", "H 0.655 0.177 3.557", "H 1.457 2.941 -1.533", "H -1.624 1.182 -0.494", "H -0.976 -0.818 -3.024", "H 0.381 2.086 -0.785", "H 1.312 0.198 1.043", "H -2.342 -1.173 -2.176", "H 2.145 1.829 0.329"], "saddle 4": ["N -0.084 -2.487 -0.325", "Si 0.601 -0.763 -0.924", "O 1.695 -1.483 -2.008", "O -0.774 -0.727 -1.944", "O -0.912 -0.089 0.612", "Si -2.406 0.485 0.145", "F 1.572 -0.829 0.453", "O 1.014 0.908 -1.078", "O 1.734 2.498 0.950", "O 0.238 1.067 2.684", "H 0.833 1.667 2.160", "H -0.780 -2.390 0.419", "H 2.616 -1.455 -1.714", "H -0.781 -0.032 -2.615", "H -2.304 1.525 -0.903", "H -3.026 1.093 1.351", "H -3.245 -0.640 -0.317", "H 2.694 2.427 1.060", "H 0.517 1.415 -1.733", "H -0.525 -3.002 -1.091", "H 1.512 1.906 0.177", "H -0.495 0.323 1.430", "H 0.670 -3.073 0.044", "H -0.363 1.655 3.166"], "the products' complex": ["N -0.867 0.776 -1.051", "Si -1.127 -1.127 -1.263", "O -2.327 -0.999 -0.111", "O 0.473 -1.312 -0.787", "O -0.157 1.221 1.753", "Si -0.501 0.057 2.876", "F -1.342 -2.819 -1.433", "O -1.470 -0.829 -2.870", "O 2.649 0.321 -1.056", "O 2.383 1.778 1.220", "H 2.527 2.718 1.034", "H -0.643 1.013 -0.069", "H -2.749 -1.838 0.121", "H 0.774 -2.232 -0.749", "H -0.032 -1.283 2.444", "H -1.972 0.040 3.041", "H 0.140 0.378 4.178", "H 1.856 -0.268 -1.008", "H -1.678 -1.620 -3.387", "H -1.708 1.303 -1.305", "H 2.546 0.817 -1.882", "H 0.802 1.455 1.584", "H -0.106 1.137 -1.633", "H 2.527 1.312 0.354"], "saddle 5": ["N 1.747 -1.030 -0.195", "Si 0.015 -1.366 -0.368", "O -0.628 -2.059 -1.757", "O -1.008 -1.002 0.931", "O -0.254 0.249 -1.031", "Si -0.995 0.750 -2.406", "F 0.277 -2.951 0.325", "O 2.174 0.760 1.659", "O 0.395 2.118 0.750", "O -1.717 1.313 2.142", "H 2.138 -0.474 -0.957", "H 2.332 -1.855 -0.064", "H -0.646 -3.026 -1.741", "H -1.082 -1.734 1.560", "H -0.988 2.236 -2.380", "H -0.279 0.308 -3.630", "H -2.407 0.298 -2.490", "H 0.170 1.503 -0.011", "H 2.038 -0.045 0.978", "H 1.947 0.426 2.544", "H -0.403 2.010 1.346", "H 1.306 1.503 1.293", "H -2.572 1.627 1.811", "H -1.561 0.442 1.691"], "intermediate 4": ["N 1.742 -1.068 -0.229", "Si 0.024 -1.379 -0.371", "O -0.677 -2.013 -1.761", "O -0.993 -1.017 0.938", "O -0.243 0.272 -1.006", "Si -1.010 0.764 -2.377", "F 0.256 -2.980 0.282", "O 2.284 0.761 1.757", "O 0.359 2.067 0.706", "O -1.672 1.317 2.074", "H 2.138 -0.445 -0.932", "H 2.339 -1.888 -0.130", "H -0.718 -2.980 -1.776", "H -1.072 -1.754 1.560", "H -0.993 2.250 -2.352", "H -0.315 0.313 -3.607", "H -2.425 0.320 -2.426", "H 0.159 1.390 -0.051", "H 2.124 -0.011 1.126", "H 2.060 0.429 2.640", "H -0.454 1.940 1.318", "H 1.158 1.649 1.209", "H -2.522 1.645 1.742", "H -1.547 0.419 1.663"], "saddle 6": ["N 1.673 -1.166 -0.160", "Si -0.038 -1.426 -0.345", "O -0.741 -1.840 -1.804", "O -1.064 -1.041 0.934", "O -0.215 0.345 -0.906", "Si -0.817 0.902 -2.365", "F 0.085 -3.054 0.176", "O 2.124 0.487 2.061", "O 0.324 1.996 0.787", "O -1.926 1.291 2.051", "H 2.111 -0.503 -0.797", "H 2.249 -2.003 -0.088", "H -0.842 -2.790 -1.957", "H -1.207 -1.782 1.541", "H -0.703 2.378 -2.279", "H -0.002 0.415 -3.498", "H -2.238 0.536 -2.542", "H 0.068 1.148 -0.114", "H 2.034 -0.188 1.329", "H 3.051 0.768 2.039", "H -0.501 1.937 1.344", "H 1.045 1.571 1.335", "H -2.737 1.605 1.622", "H -1.731 0.414 1.634"], "intermediate 5": ["N 1.660 -1.154 -0.091", "Si -0.030 -1.452 -0.347", "O -0.661 -1.855 -1.836", "O -1.115 -1.014 0.855", "O -0.189 0.346 -0.978", "Si -0.687 0.857 -2.507", "F 0.069 -3.058 0.201", "O 1.949 0.500 2.175", "O 0.277 2.104 0.736", "O -2.160 1.382 1.704", "H 2.122 -0.490 -0.709", "H 2.247 -1.978 0.031", "H -0.765 -2.802 -2.006", "H -1.297 -1.725 1.487", "H -0.562 2.332 -2.453", "H 0.211 0.316 -3.546", "H -2.093 0.484 -2.756", "H 0.034 1.104 -0.269", "H 1.905 -0.159 1.428", "H 2.883 0.751 2.237", "H -0.584 2.046 1.219", "H 0.933 1.660 1.333", "H -1.858 0.483 1.429", "H -2.292 1.324 2.662"], "saddle 7": ["N -1.286 0.698 1.008", "Si -0.148 -0.528 1.396", "O 1.410 -0.348 0.869", "O -0.639 -2.091 1.577", "O -0.490 -1.114 -0.787", "Si -1.137 -2.553 -1.321", "F 0.143 -0.100 2.959", "O 2.593 2.180 0.712", "O 0.101 2.730 -0.457", "O 0.002 0.857 -2.417", "H -1.743 1.140 1.806", "H -1.969 0.504 0.279", "H 1.582 -0.677 -0.026", "H -0.691 -2.425 2.485", "H -0.247 -3.679 -0.965", "H -1.249 -2.462 -2.798", "H -2.482 -2.763 -0.739", "H 0.108 1.614 -1.780", "H -0.300 -0.378 -1.458", "H 2.253 1.273 0.878", "H 1.007 2.693 -0.077", "H -0.410 2.105 0.117", "H 0.863 0.761 -2.852", "H 2.730 2.562 1.592"]}, "run_times": ["search by a learned potential (OrbMol-v2) plus a model of solvation (24 atoms): 720 s on 32 vCPUs (AMD EPYC).", "convergence of saddles, with the descents to their ends, by B3LYP-D4 in C-PCM water, in PySCF, 10 runs (24 atoms): 145 to 987 s each on 8 vCPUs (AMD EPYC, Intel Xeon).", "relaxation of the lowest candidates by B3LYP-D4 in C-PCM water, in PySCF, 7 runs (24 atoms): 201 to 595 s each on 8 vCPUs (AMD EPYC, Intel Xeon).", "vibrations by B3LYP-D4 in C-PCM water, in PySCF, 14 runs (24 atoms): 429 to 829 s each on 16 vCPUs (AMD EPYC, Intel Xeon).", "search by a learned potential (OrbMol-v2) plus a model of solvation, 2 runs (11 to 13 atoms): 108 to 238 s each on 16 vCPUs (AMD EPYC).", "relaxation of the lowest candidates by B3LYP-D4 in C-PCM water, in PySCF, 5 runs (2 to 13 atoms): 12 to 188 s each on 4 vCPUs (AMD EPYC).", "vibrations by B3LYP-D4 in C-PCM water, in PySCF, 5 runs (2 to 13 atoms): 7 to 245 s each on 4 vCPUs (AMD EPYC).", "search by a learned potential (OrbMol-v2) plus a model of solvation, 3 runs (2 to 9 atoms): 11 to 216 s each on 4 vCPUs (AMD EPYC).", "def2-TZVPD single points in PySCF, in four functionals in SMD water, and in ωB97M-V also in C-PCM and a vacuum, 19 runs (2 to 24 atoms): 11 to 810 s each on 4 vCPUs (AMD EPYC)."]}